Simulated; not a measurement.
{"title": "Si₂H₆(g) → Si₂H₅* + H*, at the two atoms of one dimer (bare Si and bare Si) on Si(001)-2×1, with one As atom in the nearest like top site that isn't bonded to the site", "sort": "dissociative adsorption", "process": "epitaxy on Si from the vapour, or its doping, pretreatment or contamination", "equation": "Si₂H₆(g) → Si₂H₅* + H*", "surface": "Si(001)-2×1, with one As atom in the nearest like top site that isn't bonded to the site: rows of dimers, eight to a cell. It is clean. The site is the two atoms of one dimer (Si and Si), which are bare. In the equation, * marks a group on the surface.", "molecules": ["disilane"], "series": [{"series": "dissociative adsorption, as a guest atom changes (reaction: Si₂H₆(g) → Si₂H₅* + H*; crystal: Si; face: (001)-2×1; cover of the other sites: none; at the two atoms of one dimer (bare Si and bare Si))", "what_changes": "a guest atom", "here": "with one As atom in the nearest like top site that isn't bonded to the site"}, {"series": "dissociative adsorption, as the reaction changes (crystal: Si; face: (001)-2×1; cover of the other sites: none; a guest atom: with one As atom in the nearest like top site that isn't bonded to the site; at the two atoms of one dimer (bare Si and bare Si))", "what_changes": "the reaction", "here": "Si₂H₆(g) → Si₂H₅* + H*"}], "method": {"slab": "The slab has 7 atomic layers, and was built at the bulk's r²SCAN+rVV10 lattice constants. Its lowest two layers are held, as is the underside's ending of H. The top's reconstruction and cover were chosen, and weren't tested against others. For this record DFT relaxed all but the 64 held atoms of the slab's 144 (Si₁₁₁AsH₃₂), in a periodic cell of 15.37 by 15.37 Å at 90° (2.36 nm²) that is 27.5 Å high.", "dft": "Plane-wave PAW DFT in our DFT code, with a cutoff of 510 eV (around which the plane waves fade out), the single k-point (0.25, 0.25), Gaussian smearing of 0.02 eV and a dipole correction. Each gas is one molecule in a box, at the same cutoff. Structures were converged on r²SCAN+rVV10's own forces, to 0.03 eV/Å unless a doubt says otherwise, by our optimiser, in which a learned potential only chooses the next point. Each energy is then a single point with a search for lower electronic states, magnetic ones included. The values in HSE06-D3(BJ), rev-vdW-DF2 and RPBE are such single points on r²SCAN+rVV10's structures, and not those methods' own minima or saddles. RPBE has no dispersion term, so can put a state that dispersion binds, as it does a large adsorbed molecule, far too high.", "search": "Paths were searched with the potential PET-MAD (PET-MAD-S 1.6, learned from r²SCAN without spin), with D3(BJ) added. From 2 choices of reacting atoms it relaxed 224 poses with the bonds half made, tried to climb from 38 of them to saddles, and drove the bonds from 36 other starts, and found 20 paths, repeats included. Some of those tries were on this slab with its other bare atoms of group IV capped by H, since the potential can let them catch the fragments. A saddle from there was only a first guess on the bare slab. 5 of the lowest paths were then tried in DFT. The record gives one that runs downhill from the gas if there is one, and otherwise the lowest, preferring those without side reactions. Each saddle has a negative curvature in DFT, and was followed down on both sides. A lower path, or another reaction altogether, may exist. Any barrier between the gas and the path's start wasn't searched for in DFT.", "zero_point_terms": "They are harmonic, from the vibrations of 14 atoms at and around the reacting bonds, with all the others held. Each is for r²SCAN+rVV10's own states, and needn't suit a method whose value is between others.", "warnings": "The optimiser's points go through the program's interface for dynamics, which can warn of a trajectory's energy whenever the search jumps to an unrelated structure. A real change of electronic state at a given structure shows against its single point, and is then listed as a doubt."}, "known_errors": ["This sort of step missed our check against measurements. Against 3 measured activation energies of hydrides' and HCl's sticking on Si(001) and Ge(001), with zero-point terms added and the lowest of our mechanisms for each, r²SCAN+rVV10 was off by 0.33 eV on average (98% of their mean size), and too low in each. On the same structures the error was 0.26 eV (77%) in HSE06-D3(BJ), 0.21 eV (62%) in rev-vdW-DF2, 0.19 eV (57%) in RPBE. An apparent activation energy of sticking is only a rough measure of the saddle's energy from the gas.", "In 94 random steps of this kind, a second search with two to four times the tries found a path more than 0.1 eV lower, or one with no barrier, in 6, where barriers averaged 1.0 eV. Six slower ones hadn't ended, and neither search can find a mechanism that wasn't among its routes.", "On our structures, mostly of non-metals, VASP's single points repeated 133 of r²SCAN+rVV10's barriers to 0.008 eV on average (1% of their mean size), and 159 reaction energies to 0.012 eV (1%). A finer k-mesh moved such values by under 0.01 eV on average (under 1%), and by 0.17 eV at most.", "Energies are electronic ones, extrapolated to no smearing, with no zero-point, thermal or entropy terms and no spin–orbit coupling. They hold for this slab and coverage, and the slab's size wasn't varied for this case."], "reacting_bonds": {"site_and_mechanism": "Si₂H₅ goes to a surface Si atom and H to the other", "bonds_to_form": ["Si146–Si11", "H147–Si12"], "bonds_to_break": ["Si146–H147"]}, "outcome": "One saddle was found on the path.", "values": [{"quantity": "barrier", "definition": "The energy of the saddle less that of the adsorbed complex. The path itself starts 0.06 eV above the latter, and no barrier between those two was calculated.", "eV": {"r²SCAN+rVV10": 0.18, "HSE06-D3(BJ)": 0.2, "rev-vdW-DF2": 0.26, "RPBE": 0.23}, "agreement": "The slab's 3 methods with dispersion span 0.08 eV, or 44% of r²SCAN+rVV10's value.", "zero_point_term_to_add_eV": {"r²SCAN+rVV10": -0.02}}, {"quantity": "saddle's energy from the gas", "definition": "The energy of the saddle less that of the reactants apart. It's negative where the saddle lies below the gas's level.", "eV": {"r²SCAN+rVV10": -0.42, "HSE06-D3(BJ)": -0.58, "rev-vdW-DF2": -0.32, "RPBE": 0.32}, "agreement": "The slab's 3 methods with dispersion agree on the sign, and span 0.26 eV, or 62% of r²SCAN+rVV10's value. RPBE, without dispersion, has the opposite sign to r²SCAN+rVV10.", "zero_point_term_to_add_eV": {"r²SCAN+rVV10": 0.0}}, {"quantity": "reverse barrier", "definition": "The energy of the saddle less that of the path's end.", "eV": {"r²SCAN+rVV10": 2.19, "HSE06-D3(BJ)": 2.2, "rev-vdW-DF2": 2.06, "RPBE": 2.0}, "agreement": "The slab's 3 methods with dispersion span 0.14 eV, or 6% of r²SCAN+rVV10's value.", "zero_point_term_to_add_eV": {"r²SCAN+rVV10": -0.04}}, {"quantity": "largest rise", "definition": "Each method's own largest rise from one state to a later one, between the reactants and the products, among the states that it calculated. In r²SCAN+rVV10 it's from the adsorbed complex to the saddle.", "eV": {"r²SCAN+rVV10": 0.18, "HSE06-D3(BJ)": 0.2, "rev-vdW-DF2": 0.26, "RPBE": 0.32}, "agreement": "The slab's 3 methods with dispersion span 0.08 eV, or 44% of r²SCAN+rVV10's value.", "zero_point_term_to_add_eV": {"r²SCAN+rVV10": -0.02}}, {"quantity": "adsorption energy", "definition": "The energy of the adsorbed complex less that of the reactants apart. It's negative where the gas binds, before it reacts. Only places near the reacting sites were searched.", "eV": {"r²SCAN+rVV10": -0.6, "HSE06-D3(BJ)": -0.78, "rev-vdW-DF2": -0.58, "RPBE": 0.09}, "agreement": "The slab's 3 methods with dispersion agree on the sign, and span 0.20 eV, or 33% of r²SCAN+rVV10's value. RPBE, without dispersion, has the opposite sign to r²SCAN+rVV10.", "zero_point_term_to_add_eV": {"r²SCAN+rVV10": 0.02}}, {"quantity": "reaction energy", "definition": "The energy of the path's end less that of the reactants apart. It's negative where the step releases energy. The product is the minimum in which this path ends, and may not be the lowest.", "eV": {"r²SCAN+rVV10": -2.61, "HSE06-D3(BJ)": -2.78, "rev-vdW-DF2": -2.38, "RPBE": -1.68}, "agreement": "The slab's 3 methods with dispersion agree on the sign, and span 0.40 eV, or 15% of r²SCAN+rVV10's value. RPBE, without dispersion, has the same sign as r²SCAN+rVV10.", "zero_point_term_to_add_eV": {"r²SCAN+rVV10": 0.04}}], "rate_constants": {"about": "log₁₀ of rates in s⁻¹ over one saddle at one site, by harmonic transition-state theory. Each takes its method's energies, and r²SCAN+rVV10's quantum vibrations of the atoms that the zero-point terms cover, with those under 50 cm⁻¹ raised to that. The spread is that of the methods with dispersion. It isn't the whole error, since tunnelling, other paths, anharmonic motion and the other atoms' entropy are left out. None is given where a barrier is too low for the theory, or from a molecule that the method binds by under 3kT. They haven't been checked against measurements, and aren't rates of growth or etching.", "tables": [{"of": "From the gas over the saddle. It's for a free site and an ideal gas at 1 Torr, and holds while adsorbed molecules mostly desorb again. None is given where they would mostly fill the site.", "rates": [{"celsius": 400, "log10_per_second": {"r²SCAN+rVV10": 3.9, "HSE06-D3(BJ)": null, "rev-vdW-DF2": 3.1, "RPBE": -1.7}}, {"celsius": 600, "log10_per_second": {"r²SCAN+rVV10": 3.3, "HSE06-D3(BJ)": 4.2, "rev-vdW-DF2": 2.7, "RPBE": -1.0}, "spread_in_decades": 1.5}, {"celsius": 800, "log10_per_second": {"r²SCAN+rVV10": 3.0, "HSE06-D3(BJ)": 3.7, "rev-vdW-DF2": 2.5, "RPBE": -0.5}, "spread_in_decades": 1.2}, {"celsius": 1000, "log10_per_second": {"r²SCAN+rVV10": 2.8, "HSE06-D3(BJ)": 3.4, "rev-vdW-DF2": 2.4, "RPBE": -0.2}, "spread_in_decades": 1.0}]}, {"of": "From the adsorbed complex over the saddle. The molecule can desorb instead, so this doesn't rank gases by how readily they react.", "rates": [{"celsius": 400, "log10_per_second": {"r²SCAN+rVV10": 10.4, "HSE06-D3(BJ)": 10.2, "rev-vdW-DF2": 9.8, "RPBE": null}, "spread_in_decades": 0.6}, {"celsius": 600, "log10_per_second": {"r²SCAN+rVV10": 10.6, "HSE06-D3(BJ)": 10.5, "rev-vdW-DF2": 10.2, "RPBE": null}, "spread_in_decades": 0.4}, {"celsius": 800, "log10_per_second": {"r²SCAN+rVV10": 10.8, "HSE06-D3(BJ)": 10.7, "rev-vdW-DF2": 10.4, "RPBE": null}, "spread_in_decades": 0.4}, {"celsius": 1000, "log10_per_second": {"r²SCAN+rVV10": 10.9, "HSE06-D3(BJ)": 10.8, "rev-vdW-DF2": 10.6, "RPBE": null}, "spread_in_decades": 0.3}]}, {"of": "Backwards from the path's end over the saddle.", "rates": [{"celsius": 400, "log10_per_second": {"r²SCAN+rVV10": -3.3, "HSE06-D3(BJ)": -3.3, "rev-vdW-DF2": -2.3, "RPBE": -1.9}, "spread_in_decades": 1.0}, {"celsius": 600, "log10_per_second": {"r²SCAN+rVV10": 0.4, "HSE06-D3(BJ)": 0.4, "rev-vdW-DF2": 1.2, "RPBE": 1.5}, "spread_in_decades": 0.8}, {"celsius": 800, "log10_per_second": {"r²SCAN+rVV10": 2.7, "HSE06-D3(BJ)": 2.7, "rev-vdW-DF2": 3.4, "RPBE": 3.6}, "spread_in_decades": 0.7}, {"celsius": 1000, "log10_per_second": {"r²SCAN+rVV10": 4.4, "HSE06-D3(BJ)": 4.3, "rev-vdW-DF2": 4.9, "RPBE": 5.1}, "spread_in_decades": 0.6}]}]}, "notes": ["HSE06-D3(BJ)'s values are less sure, since the program warned of the surface before the step, the saddle, the path's end and the adsorbed complex (dispersion reference change)."], "states": {"about": "All of these are r²SCAN+rVV10's, unless a key names another method. An atom's number is its place in the cell, and a bonded neighbour is any atom within about 1.3 times the sum of the covalent radii, which at a saddle can be a mere contact. Energies count from the surface before the step, with any arriving gas far away. An imaginary wavenumber is from DFT's curvature along a direction that the optimiser's model gave, so its size is a lower limit. Stiff vibrations are the harmonic ones above 1300 cm⁻¹, of the atoms around the reacting bonds alone. Bader's charges are left out where their basins were doubtful, and on a slab with covalent bonds between like atoms, where their signs can mislead. Löwdin's are on another scale, and are too positive by the electrons that their orbitals miss, as their mean shows. Atoms' moments are Hirshfeld's. A slab's gap and edges are those of the whole thin slab at its k-points, surface states and underside included, so they aren't the material's own. Those points omit Γ, so they can overstate even the slab's gap, and serve only to compare states. Where a molecule has no bound empty level, its LUMO is a state of its box. The dipole is the whole cell's, and is positive where its positive end is on top.", "in_order": [{"state": "the surface before the step", "is": "a minimum", "bonded_neighbours_Å": {"Si11": "Si12 2.31, Si27 2.38, Si23 2.39", "Si12": "Si11 2.31, Si24 2.33, Si28 2.33"}, "loewdin_charges_e": {"Si11": -0.13, "Si12": 0.23, "mean of all atoms": 0.04}, "moments_muB": {"cell": 1.0, "Si8": 0.56}, "gap_eV": {"r²SCAN+rVV10": 0.6, "HSE06-D3(BJ)": 0.96}, "band_edges_from_the_vacuum_eV": {"r²SCAN+rVV10": {"highest_filled": -5.32, "lowest_empty": -4.72}, "HSE06-D3(BJ)": {"highest_filled": -5.47, "lowest_empty": -4.52}}, "dipole_e_Å": -0.32}, {"state": "the arriving gas", "is": "a molecule of Si₂H₆", "lengths_Å": {"Si146–H147": 1.48}, "stiff_vibrations_per_cm": [2209, 2214, 2215, 2216, 2224, 2225], "bonded_neighbours_Å": {"Si146": "H149 1.48, H148 1.48, H147 1.48, Si145 2.34", "H147": "Si146 1.48"}, "loewdin_charges_e": {"Si146": 0.4, "H147": -0.07, "mean of all atoms": 0.05}, "homo_lumo_gap_eV": {"r²SCAN+rVV10": 7.19, "HSE06-D3(BJ)": 7.45}}, {"state": "the adsorbed complex", "is": "a minimum off the path, the lowest that was found with the gas whole, which may lie at another site", "energy_eV": -0.6, "lengths_Å": {"Si146–H147": 1.48, "H148–Si15": 1.79, "Si146–Si15": 3.13}, "stiff_vibrations_per_cm": [1809, 2209, 2218, 2223, 2229, 2261], "bonded_neighbours_Å": {"Si15": "H148 1.79, Si27 2.35, Si31 2.36, Si16 2.40", "Si146": "H147 1.48, H149 1.48, H148 1.56, Si145 2.35", "H147": "Si146 1.48", "H148": "Si146 1.56, Si15 1.79"}, "loewdin_charges_e": {"Si15": 0.24, "Si146": 0.49, "H147": -0.04, "H148": -0.09, "mean of all atoms": 0.04}, "moments_muB": {"cell": 1.0, "Si8": 0.56}, "gap_eV": {"r²SCAN+rVV10": 0.59, "HSE06-D3(BJ)": 0.95}, "dipole_e_Å": 0.07, "other_bonds_since_the_reactants": "Si15–H148 formed"}, {"state": "the path's start", "is": "a minimum", "energy_eV": -0.54, "lengths_Å": {"Si146–Si11": 3.44, "H147–Si12": 1.75, "Si146–H147": 1.57}}, {"state": "the saddle", "is": "a saddle", "energy_eV": -0.42, "lengths_Å": {"Si146–Si11": 2.96, "H147–Si12": 1.62, "Si146–H147": 1.69}, "angles_deg": {"H147–Si146–Si11": 78, "Si146–H147–Si12": 117}, "imaginary_wavenumber_per_cm": 145, "stiff_vibrations_per_cm": [1665, 1742, 2134, 2198, 2219, 2234], "bonded_neighbours_Å": {"Si11": "Si27 2.36, Si12 2.39, Si23 2.40", "Si12": "H147 1.62, Si28 2.34, Si24 2.36, Si11 2.39, Si146 2.83", "Si146": "H149 1.48, H148 1.50, H147 1.69, Si145 2.33, Si12 2.83", "H147": "Si12 1.62, Si146 1.69"}, "loewdin_charges_e": {"Si11": -0.21, "Si12": 0.23, "Si146": 0.48, "H147": -0.05, "mean of all atoms": 0.04}, "moments_muB": {"cell": 1.0, "Si8": 0.58}, "gap_eV": {"r²SCAN+rVV10": 0.63, "HSE06-D3(BJ)": 1.0}, "dipole_e_Å": 0.03}, {"state": "the path's end", "is": "a minimum", "energy_eV": -2.61, "lengths_Å": {"Si146–Si11": 2.34, "H147–Si12": 1.49, "Si146–H147": 3.89}, "stiff_vibrations_per_cm": [1782, 2156, 2177, 2189, 2207, 2218], "bonded_neighbours_Å": {"Si11": "Si146 2.34, Si27 2.36, Si23 2.37, Si12 2.41", "Si12": "H147 1.49, Si24 2.36, Si28 2.36, Si11 2.41", "Si146": "H148 1.49, H149 1.49, Si11 2.34, Si145 2.35", "H147": "Si12 1.49"}, "loewdin_charges_e": {"Si11": 0.01, "Si12": 0.16, "Si146": 0.27, "H147": -0.04, "mean of all atoms": 0.04}, "moments_muB": {"cell": 1.0, "Si8": 0.58}, "gap_eV": {"r²SCAN+rVV10": 0.61, "HSE06-D3(BJ)": 0.98}, "dipole_e_Å": 0.02, "other_bonds_since_the_reactants": "Si15–H152 formed"}]}, "structures": {"about": "Positions in Å of the reacting groups and the atoms that hold them, with the vacuum along +z. The slab is periodic in its plane, so two bonded atoms may be printed a cell apart. The minima and saddles are r²SCAN+rVV10's.", "the path's start": "Si11 8.25 7.63 15.22; Si12 10.57 7.73 14.69; Si15 8.68 11.51 14.56; Si23 7.83 5.78 13.77; Si24 11.41 5.75 13.75; Si27 7.78 9.49 13.81; Si28 11.40 9.72 13.78; Si145 9.07 9.10 18.28; Si146 10.71 7.55 17.63; H147 11.35 7.92 16.25; H148 11.95 7.57 18.45; H149 10.25 6.15 17.48; H150 7.93 8.34 18.84; H151 9.68 9.94 19.35; H152 8.64 9.98 17.17", "the saddle": "Si11 8.27 7.73 15.12; Si12 10.62 7.76 14.71; Si15 8.63 11.47 14.67; Si23 7.82 5.78 13.79; Si24 11.41 5.74 13.78; Si27 7.81 9.53 13.67; Si28 11.40 9.73 13.72; Si145 8.44 10.04 17.63; Si146 10.03 8.35 17.41; H147 11.15 7.91 16.24; H148 11.26 8.73 18.18; H149 9.54 7.05 17.93; H150 7.22 9.43 18.20; H151 8.91 11.20 18.44; H152 7.99 10.73 16.31", "the path's end": "Si11 8.42 7.69 14.95; Si12 10.83 7.73 14.97; Si15 8.66 11.51 14.73; Si23 7.82 5.72 13.76; Si24 11.41 5.78 13.77; Si27 7.82 9.58 13.67; Si28 11.41 9.69 13.79; Si145 6.97 10.42 17.11; Si146 7.52 8.14 17.06; H147 11.32 7.70 16.38; H148 8.40 7.81 18.21; H149 6.20 7.47 17.27; H150 5.74 10.72 16.33; H151 6.91 11.07 18.44; H152 8.06 11.29 16.41"}, "run_times": ["relaxations with the learned potential PET-MAD and D3(BJ) (144 atoms): 76 s on 8 vCPUs (Intel Xeon).", "r²SCAN+rVV10 relaxation in our DFT code, with the learned potential PET-MAD choosing the steps, 9 runs (144 to 154 atoms): 294 to 685 s each on 16 vCPUs (AMD EPYC).", "r²SCAN+rVV10 single point in our DFT code, with a search for lower electronic states, 11 runs (144 to 152 atoms): 158 to 540 s each on 16 vCPUs (AMD EPYC, Intel Xeon).", "search for the step's paths with the learned potential PET-MAD and D3(BJ), 2 runs (152 to 165 atoms): 3,523 to 7,076 s each on 16 vCPUs (AMD EPYC, Intel Xeon).", "r²SCAN+rVV10 relaxation of a molecule in our DFT code, with the learned potential PET-MAD choosing the steps (8 atoms): 16 s on 8 vCPUs (AMD EPYC).", "r²SCAN+rVV10 single point of a molecule in our DFT code, with a search for lower electronic states (8 atoms): 25 s on 8 vCPUs (AMD EPYC).", "r²SCAN+rVV10 search for saddles and their ends in our DFT code, with the learned potential PET-MAD choosing the steps (152 atoms): 4,342 s on 16 vCPUs (AMD EPYC).", "rev-vdW-DF2 single point of a molecule in our DFT code, with a search for lower electronic states (8 atoms): 11 s on 8 vCPUs (AMD EPYC).", "RPBE single point of a molecule in our DFT code, with a search for lower electronic states (8 atoms): 6 s on 8 vCPUs (AMD EPYC).", "HSE06-D3(BJ) single point of a molecule in our DFT code, with a search for lower electronic states (8 atoms): 13 s on 8 vCPUs (AMD EPYC).", "rev-vdW-DF2 single point in our DFT code, with a search for lower electronic states (144 atoms): 135 s on 16 vCPUs (AMD EPYC).", "RPBE single point in our DFT code, with a search for lower electronic states (144 atoms): 107 s on 16 vCPUs (AMD EPYC).", "HSE06-D3(BJ) single point in our DFT code, with a search for lower electronic states (144 atoms): 23 s on one H200.", "rev-vdW-DF2 single points on 3 structures in our DFT code, with a search for lower electronic states (152 atoms): 495 s on 16 vCPUs (AMD EPYC).", "RPBE single points on 3 structures in our DFT code, with a search for lower electronic states (152 atoms): 320 s on 16 vCPUs (AMD EPYC).", "HSE06-D3(BJ) single points on 3 structures in our DFT code, with a search for lower electronic states (152 atoms): 65 s on one H200.", "r²SCAN+rVV10 force constants by finite differences in our DFT code, 4 runs (144 to 152 atoms): 2,053 to 2,885 s each on 16 vCPUs (AMD EPYC, Intel Xeon).", "r²SCAN+rVV10 force constants by finite differences in our DFT code (8 atoms): 80 s on 8 vCPUs (AMD EPYC)."]}